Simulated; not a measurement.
{"formula": "Cd4Te3Se", "space_group": "P-43m", "property": "orbital make-up of the electronic states", "method": {"name": "r²SCAN+rVV10, with Löwdin's projections of the states", "program": "our DFT code", "known_error": "In our tests on 61 crystals, our DFT code and VASP agreed within 0.05 eV on a centre and 1 point on a share nine times in ten, but another choice of orbitals often changes a share by 10 to 60% of itself, and typically moves a centre by 0.1 eV, or by 0.3 for an early metal's d and 0.7 for a metal's p."}, "notes": ["Our DFT code projects the states on free atoms' orbitals, made orthogonal by Löwdin's method, and our own script averages over energy, so counts and shares are approximate.", "A shell's centre is the mean energy of the middle 80% of its filled states, over all its element's atoms, and its marks are the means around their 10% and 90% points. Its count includes its share of the bonds, so a formally empty shell has one too.", "In our tests against measurement (in arXiv:1505.05245 and arXiv:2007.11150), r²SCAN put the d states of Zn and Cd 1.6 to 3.2 eV too high.", "Energies are from the valence-band top, and states are counted down to −17 eV. A shell may have gaps between its marks, so its centre is a mean and needn't be a level. Weight in a distant band can pull a mark far out, and the centre too.", "The shares of the highest filled and the lowest empty state are means over any states that are degenerate with them. Those within 0.3 eV can differ, since a flatter band nearby can outweigh that state.", "These states are calculated without spin–orbit coupling, which would split Se 4p and Te 5p.", "The remaining notes are on the crystal's structure and ground state.", "Without spin–orbit coupling, a narrow gap in r²SCAN+rVV10 of a compound of Sb, Te, Hg or Tl can be too wide as well as too narrow.", "With spin–orbit coupling a gap in r²SCAN+rVV10 is usually too narrow, so it needn't be nearer the real one than the gap without."], "caution": "Some of these results are doubtful; see the notes after them.", "structure": {"cell": {"a": 6.414}, "sites": [["Cd", "4e", 0.2409, 0.2409, 0.2409], ["Te", "3c", 0, 0.5, 0.5], ["Se", "1a", 0, 0, 0]], "relaxed_in": "r²SCAN+rVV10", "starting_structure": "an ordered model of a disordered alloy, made by putting other elements into a structure from the Materials Project or the Crystallography Open Database and relaxing it with the learned potential PET-OMat"}, "values": {"filled_shells": {"Cd 4d": {"electrons_per_atom": 10.0, "centre_eV": -8.24, "lower_mark_eV": -8.4, "upper_mark_eV": -7.9}, "Te 5s": {"electrons_per_atom": 1.9, "centre_eV": -10.72, "lower_mark_eV": -11.1, "upper_mark_eV": -7.2}, "Te 5p": {"electrons_per_atom": 5.1, "centre_eV": -1.91, "lower_mark_eV": -4.3, "upper_mark_eV": -0.6}, "Se 4p": {"electrons_per_atom": 5.2, "centre_eV": -2.36, "lower_mark_eV": -4.6, "upper_mark_eV": -1.1}}, "shares_within_0.3_eV_of_the_valence_band_top_percent": {"Te 5p": 78, "Se 4p": 15, "Cd 4d": 4, "the rest": 3}, "shares_within_0.3_eV_of_the_conduction_band_bottom_percent": {"Te 5s": 18, "Te 5p": 7, "Se 4p": 2, "the rest": 73}, "shares_of_the_highest_filled_state_percent": {"Te 5p": 78, "Se 4p": 16, "Cd 4d": 5, "the rest": 2}, "shares_of_the_lowest_empty_state_percent": {"Te 5s": 21, "the rest": 79}}, "ground_state": {"method": "r²SCAN+rVV10", "program": "our DFT code", "energy_above_hull_meV_per_atom": 11, "magnetic_order": "none"}, "notes_on_the_results": {"notes": ["At the conduction-band bottom the band is so light that few k-points lie near it, so the shares within 0.3 eV of it may be off by 10 points.", "The rest of the states lies in shells that aren't named, such as most elements' outer s, or in no orbital, as between the atoms. At the conduction-band bottom it is so large that the named shells are a poor description. Most metals' empty p shells aren't projected on, so their neighbours' counts and shares take in part of that weight."]}, "run_times": {"this_property": ["Our DFT code, r²SCAN+rVV10 single point with density of states (8 atoms, 4×4×4 k-mesh, 9×9×9 k-mesh for the density of states): 15 s on 16 vCPUs (Intel Xeon)."]}}